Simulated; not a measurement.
{"formula": "Er7IrI12", "space_group": "R-3", "property": "refractive index and optical absorption", "method": {"name": "r²SCAN+rVV10 by independent particles, moved to HSE06's gap, without excitons, local fields, phonons or spin–orbit coupling", "program": "our DFT code", "known_error": "We have no test with 4f electrons held in the core, and in our tests on 54 other crystals with direct gaps over 1.2 eV, it missed the refractive index measured below the gap by 3% on average."}, "notes": ["If p, d or f levels of Ir and I form a band edge, spin–orbit coupling mixes them, which can brighten a weak or forbidden transition, though not one that parity forbids. The 4f electrons of Er are held in the core, so every transition from or to them is missing, and the real crystal can absorb light below these onsets.", "Coordinates of k are in the reciprocal axes of the conventional cell.", "The remaining notes are on the crystal's structure and ground state.", "Er is calculated as trivalent, with its 4f electrons held in the core, so their moment and levels are left out. Its PAW file is pslibrary's, regenerated with an added f projector that was set by agreement with VASP.", "The ground state's values with spin–orbit coupling are our DFT code's without it, plus the changes that VASP finds in r²SCAN, since our DFT code can't add it with our PAW files that hold 4f electrons in the core."], "caution": "Some of these results are doubtful; see the notes after them.", "values": {"refractive_index_at_long_wavelengths": 2.64, "electronic_permittivity": 6.97, "refractive_index_at_589_nm": 2.93, "refractive_index_at_589_nm_by_polarisation": {"across c": 3.13, "along c": 2.48}, "birefringence_at_long_wavelengths": 0.214, "birefringence_at_589_nm": 0.649, "abbe_number": null, "onset_of_direct_absorption_at_1_per_μm_eV": 0.86, "onset_above_band_gap_eV": 0.14, "onset_of_direct_absorption_at_10_per_μm_eV": 1.22, "direct_absorption_at_589_nm_per_μm": 5.4, "efficiency_of_an_ideal_solar_cell_0.5_μm_thick_by_direct_absorption_percent": 19.9}, "structure": {"cell": {"a": 15.31, "c": 10.658}, "sites": [["Er", "3a", 0, 0, 0], ["Er", "18f", 0.0439, 0.1592, 0.3607], ["Ir", "3b", 0, 0, 0.5], ["I", "18f", 0.0159, 0.5872, 0.1586], ["I", "18f", 0.0505, 0.1801, 0.8402]], "relaxed_in": "r²SCAN+rVV10", "starting_structure": "a calculated one from the Materials Project"}, "ground_state": {"method": "r²SCAN+rVV10", "program": "our DFT code", "energy_above_hull_meV_per_atom": 0, "magnetic_order_without_4f_moments": "none"}, "notes_on_the_results": {"notes": ["Every transition is moved up by 0.37 eV, which makes the least direct gap 0.76 eV, as in HSE06. The band gap in HSE06 is 0.72 eV, and without phonons nothing is absorbed between the two.", "The transition across r²SCAN+rVV10's least direct gap, at the zone-boundary point k = (0.5, 0, 0.5), is forbidden or nearly so: its Kane energy 2|p|²/m is under 0.01 eV. The first transition at that point whose mean Kane energy is 1 eV or more lies 2.74 eV higher.", "The polarisations' onsets lie close together: their spread, from where one reaches 1 per μm to where all do, is 0.02 eV.", "Up to 8 eV, the mean ε₂, smoothed by 0.1 eV, has 5 peaks, of which the lowest in energy and the most prominent are 3.8 at 1.3 eV, 4.0 at 4.3 eV, 7.3 at 5.5 eV and 7.2 at 7.4 eV.", "Light of 589 nm lies above the direct gap, so the index there is the real part of a complex one, which we haven't tested and which can change fast with the wavelength. The mean index rises by 0.0914 from 656 to 486 nm, for an Abbe number of 21.1, which doesn't count, since the crystal absorbs at or near those wavelengths.", "Sunlight (AM1.5G) offers 59.5 mA/cm² above the band gap of 0.72 eV, of which a film 500 nm thick on a mirror, with no reflection at its front, absorbs 49.1. With only the radiative loss of a perfect absorber with that gap, a film's efficiency would be 19.9%.", "Where absorption is strong near so narrow a direct gap, a small error in that gap changes the index greatly, even at long wavelengths. So the index, the permittivity and any birefringence may be far off.", "Spin–orbit coupling, which is left out, narrows the least direct gap by an estimated 0.05 eV, and may move the onsets by as much.", "The onsets share the error of HSE06's gap. We have no test on a narrow gap among heavy atoms with 4f electrons in the core, and in our tests on 56 compounds of Tl, Pb or Bi, HSE06 without spin–orbit coupling missed the measured gap by 0.5 eV on average, and was usually too wide.", "The remaining notes are on the crystal's structure and ground state.", "The ground state's band edges weren't searched for again with spin–orbit coupling, so its gap with that may be too wide.", "In r²SCAN+rVV10, a gap as narrow as this crystal's is often half the real one, or less."]}, "run_times": {"this_property": ["Our DFT code, HSE06 single point with band energies (20 atoms, 3×3×3 k-mesh, bands at 6 k-points): 6.1 min on 32 vCPUs (AMD EPYC).", "Our DFT code, HSE06 single point (20 atoms, 3×3×3 k-mesh): 2.1 min on 32 vCPUs (AMD EPYC).", "Our DFT code, r²SCAN+rVV10 single point with independent-particle optics (20 atoms, 54 k-points, 311 bands, k·p interpolation between the k-points): 71 s on 16 vCPUs (AMD EPYC).", "Our DFT code, r²SCAN+rVV10 single point with independent-particle optics (20 atoms, 54 k-points, 1 k-point for the optics, 67 empty bands): 37 s on 16 vCPUs (AMD EPYC).", "Together these used 4.9 vCPU-hours."]}}